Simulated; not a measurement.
{"formula": "Y3Ag2Au", "space_group": "P4/mmm", "property": "orbital make-up of the electronic states", "method": {"name": "r²SCAN, with Löwdin's projections of the states", "program": "our DFT code", "known_error": "In our tests on 61 crystals, our DFT code and VASP agreed within 0.05 eV on a centre and 1 point on a share nine times in ten, but another choice of orbitals often changes a share by 10 to 60% of itself, and typically moves a centre by 0.1 eV, or by 0.3 for an early metal's d and 0.7 for a metal's p."}, "notes": ["Our DFT code projects the states on free atoms' orbitals, made orthogonal by Löwdin's method, and our own script averages over energy, so counts and shares are approximate.", "A shell's centre is the mean energy of the middle 80% of its filled states, over all its element's atoms, and its marks are the means around their 10% and 90% points. Its count includes its share of the bonds, so a formally empty shell has one too.", "Energies are from the Fermi level, and states are counted down to −12 eV, or −17 for Y 4d. A shell may have gaps between its marks, so its centre is a mean and needn't be a level. Weight in a distant band can pull a mark far out, and the centre too.", "Densities of states are of both spins, and are converged to about 5%, except beside narrow peaks and in dips. Those at the Fermi level are averaged over about 0.1 eV, so beside a steep edge they take in its tail.", "The rest of the states lies in shells that aren't named, such as most elements' outer s, or in no orbital, as between the atoms. Most metals' empty p shells aren't projected on, so their neighbours' counts and shares take in part of that weight.", "The d shell of Y is wide enough to take in part of the neighbours' states, so its weight in the filled states and at the Fermi level can be too high.", "These states are calculated without spin–orbit coupling, which would split Au 5d."], "caution": "The crystal's structure or ground state is in some doubt; see the notes after the results.", "structure": {"cell": {"a": 3.611, "c": 10.832}, "sites": [["Y", "1a", 0, 0, 0], ["Y", "2g", 0, 0, 0.3378], ["Ag", "2h", 0.5, 0.5, 0.1666], ["Au", "1d", 0.5, 0.5, 0.5]], "relaxed_in": "r²SCAN", "starting_structure": "a calculated one from the Alexandria database"}, "values": {"filled_shells": {"Y 4d": {"electrons_per_atom": 2.1, "centre_eV": -2.14, "lower_mark_eV": -5.4, "upper_mark_eV": -0.3}, "Ag 4d": {"electrons_per_atom": 9.7, "centre_eV": -5.22, "lower_mark_eV": -5.6, "upper_mark_eV": -4.7}, "Au 5d": {"electrons_per_atom": 9.6, "centre_eV": -5.07, "lower_mark_eV": -5.6, "upper_mark_eV": -4.2}}, "states_at_the_fermi_level_per_eV_per_atom": 0.53, "mean_states_per_eV_per_atom_in_ranges_from_the_fermi_level": {"−1.5 to 0 eV": 0.58, "−0.3 to 0 eV": 0.58, "0 to 0.3 eV": 0.58, "0 to 1.5 eV": 0.82}, "shares_at_the_fermi_level_percent": {"Y 4d": 66, "Ag 4d": 3, "Au 5d": 2, "the rest": 28}, "states_at_the_fermi_level_per_eV_per_atom_of_its_element": {"Y 4d": 0.71, "Ag 4d": 0.053, "Au 5d": 0.073}}, "ground_state": {"method": "r²SCAN", "program": "our DFT code", "energy_above_hull_meV_per_atom": 9, "magnetic_order": "none"}, "notes_on_the_results": {"notes": ["Within 1.5 eV of the Fermi level the density of states, per eV and atom and averaged over about 0.1 eV, is highest (1.68) at +0.70 eV. It stays above half of that from +0.38 to +0.93 eV. Within 1.5 eV of the Fermi level it is lowest (0.090) at +1.10 eV.", "The remaining notes are on the crystal's structure and ground state.", "Another structure of this formula, one from Alexandria in space group P-3m1, lies 5 meV per atom below the crystal."]}, "run_times": {"this_property": ["Our DFT code, r²SCAN single point with density of states (6 atoms, 400 k-points, 1,944-point k-mesh for the density of states): 35 s on 4 vCPUs (AMD EPYC)."]}}